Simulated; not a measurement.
{"material": "amorphous AlPO₄ on 4H-SiC", "family": "amorphous insulators on GaN and silicon carbide", "design": {"channel": "4H-SiC", "host": "P", "guest": "Al", "share": 0.5, "nitrogen": 0}, "what": "one periodic stack of amorphous AlPO₄ and 4H-SiC(0001), with two interfaces", "formula": "Al18C120H24O84P18Si120", "method": "Quenched from the melt with the learned potential PET-MAD, and partly relaxed in r²SCAN with the channel's inner planes held. The barriers use this stack's line-up, HSE06 edges for the channel, and dielectric-dependent PBE0 edges for the vibrating glass. The channel is two mirrored halves, whose backs are capped with hydrogen and face each other across a gap.", "check_against_measurements": {"summary": "Barriers for holes were compared with 18 photoemission values from three groups, mostly of simple oxides on GaN. A change of insulator within one group's values was 0.63 eV off, against 1.03 eV for predicting no change, but among the metal oxides alone it was hardly better than predicting no change. Barriers for electrons failed the same check (1.6 eV off, no better than no change), and oxynitrides, the interface's own dipole and the other properties are unchecked.", "properties": {"barrier for holes": {"bar": "missed, with an error in a change of 0.63 eV, where 0.5 was allowed and predicting no change gives 1.03", "least_change_taken_as_resolved": "0.65 eV"}}, "failed": {"barrier for electrons": "an error in a change of 1.63 eV, against a bar of 0.50 and 1.60 for predicting no change"}}, "known_limit": "Against 12 measured cases on GaN and SiC, ten of this method's conduction edges were within about 0.8 eV, as often high as low. MgO's was about 3 eV too low, and that of an oxide of Al and Ti 1.5 eV too high. So a change in the barrier for electrons between insulators was no better than predicting none.", "caveats": ["By our own rule, a cell is partly crystallised if its cations' strongest Bragg peak is over half a perfect crystal's. Glassy ones have 0.15 to 0.4 of it, and some lie between.", "The hybrid's gaps of these glasses can miss those of real films by about 2 eV either way. Silica's is 9.9 eV against a measured 8.9 (Afanas'ev and Stesmans, 2000), and MgO's barriers on GaN are 2.3 eV for holes and 0.1 for electrons, against a measured 1.2 and 2.8 (Supardan and colleagues, 2019)."], "against_photoemission": "This very pair wasn't compared. In the check's Al₂O₃ on 4H-SiC, the insulator's conduction edge over the channel's valence edge is 0.82 eV below one group's measured value, and the barrier for holes is 0.71 eV above one group's measured value. In the check's Al₂Hf₂O₇ on 4H-SiC, the insulator's conduction edge over the channel's valence edge is 0.24 eV below one group's measured value, and the barrier for holes is 1.01 eV above one group's measured value. This design may miss by another amount.", "quench_ps": 13.8, "partly_crystallised": false, "strongest_bragg_peak_of_the_cations": 0.273, "barriers_ev": {"electrons": 1.772, "holes": 4.16}, "r2scan_gap_at_one_k_point_ev": 2.333, "largest_force_left_ev_angstrom": 0.055, "structure_from_learned_potential": {"lattice_angstrom": [[9.228, 5.328, 0.0], [-9.228, 5.328, 0.0], [0.0, 0.0, 46.425]], "sites_fractional": [["Si", 0.9991, 0.5074, 0.5896], ["Si", 0.1658, 0.8342, 0.5885], ["Si", 0.0012, 0.0007, 0.5908], ["Si", 0.1644, 0.337, 0.5912], ["Si", 0.3363, 0.6662, 0.5865], ["Si", 0.334, 0.1731, 0.5915], ["Si", 0.4965, 0.495, 0.5902], ["Si", 0.6653, 0.8332, 0.588], ["Si", 0.4992, 0.9971, 0.5901], ["Si", 0.6601, 0.3343, 0.5926], ["Si", 0.8287, 0.6704, 0.5905], ["Si", 0.8339, 0.1683, 0.5916], ["C", 0.1681, 0.6686, 0.5761], ["C", 0.3334, 0.0013, 0.5781], ["C", 0.1648, 0.1689, 0.5775], ["C", 0.3313, 0.4985, 0.576], ["C", 0.5006, 0.8351, 0.5747], ["C", 0.499, 0.3325, 0.5754], ["C", 0.663, 0.6664, 0.5763], ["C", 0.8334, 0.0008, 0.5772], ["C", 0.665, 0.1666, 0.5787], ["C", 0.8302, 0.502, 0.578], ["C", 0.9997, 0.8336, 0.5763], ["C", 0.9975, 0.3381, 0.5773], ["Si", 0.1664, 0.6666, 0.5354], ["Si", 0.3337, 0.0009, 0.5364], ["Si", 0.1666, 0.1675, 0.5367], ["Si", 0.3329, 0.4987, 0.5358], ["Si", 0.5005, 0.834, 0.5349], ["Si", 0.4998, 0.333, 0.536], ["Si", 0.666, 0.6662, 0.5359], ["Si", 0.8337, 0.0004, 0.5363], ["Si", 0.6662, 0.1669, 0.537], ["Si", 0.8319, 0.4997, 0.5367], ["Si", 0.9999, 0.8335, 0.5359], ["Si", 0.9993, 0.3342, 0.5364], ["C", 0.1667, 0.5, 0.5226], ["C", 0.3333, 0.8333, 0.5226], ["C", 0.1667, 1.0, 0.5226], ["C", 0.3333, 0.3333, 0.5226], ["C", 0.5, 0.6667, 0.5226], ["C", 0.5, 0.1667, 0.5226], ["C", 0.6667, 0.5, 0.5226], ["C", 0.8333, 0.8333, 0.5226], ["C", 0.6667, 1.0, 0.5226], ["C", 0.8333, 0.3333, 0.5226], ["C", 0.0, 0.6667, 0.5226], ["C", 0.0, 0.1667, 0.5226], ["Si", 0.1667, 0.5, 0.4818], ["Si", 0.3333, 0.8333, 0.4818], ["Si", 0.1667, 1.0, 0.4818], ["Si", 0.3333, 0.3333, 0.4818], ["Si", 0.5, 0.6667, 0.4818], ["Si", 0.5, 0.1667, 0.4818], ["Si", 0.6667, 0.5, 0.4818], ["Si", 0.8333, 0.8333, 0.4818], ["Si", 0.6667, 1.0, 0.4818], ["Si", 0.8333, 0.3333, 0.4818], ["Si", 0.0, 0.6667, 0.4818], ["Si", 0.0, 0.1667, 0.4818], ["C", 0.1667, 0.6667, 0.4682], ["C", 0.3333, 0.0, 0.4682], ["C", 0.1667, 0.1667, 0.4682], ["C", 0.3333, 0.5, 0.4682], ["C", 0.5, 0.8333, 0.4682], ["C", 0.5, 0.3333, 0.4682], ["C", 0.6667, 0.6667, 0.4682], ["C", 0.8333, 0.0, 0.4682], ["C", 0.6667, 0.1667, 0.4682], ["C", 0.8333, 0.5, 0.4682], ["C", 0.0, 0.8333, 0.4682], ["C", 0.0, 0.3333, 0.4682], ["Si", 0.1667, 0.6667, 0.4276], ["Si", 0.3333, 0.0, 0.4276], ["Si", 0.1667, 0.1667, 0.4276], ["Si", 0.3333, 0.5, 0.4276], ["Si", 0.5, 0.8333, 0.4276], ["Si", 0.5, 0.3333, 0.4276], ["Si", 0.6667, 0.6667, 0.4276], ["Si", 0.8333, 0.0, 0.4276], ["Si", 0.6667, 0.1667, 0.4276], ["Si", 0.8333, 0.5, 0.4276], ["Si", 0.0, 0.8333, 0.4276], ["Si", 0.0, 0.3333, 0.4276], ["C", 1.0, 0.5, 0.4141], ["C", 0.1667, 0.8333, 0.4141], ["C", 0.0, 0.0, 0.4141], ["C", 0.1667, 0.3333, 0.4141], ["C", 0.3333, 0.6667, 0.4141], ["C", 0.3333, 0.1667, 0.4141], ["C", 0.5, 0.5, 0.4141], ["C", 0.6667, 0.8333, 0.4141], ["C", 0.5, 1.0, 0.4141], ["C", 0.6667, 0.3333, 0.4141], ["C", 0.8333, 0.6667, 0.4141], ["C", 0.8333, 0.1667, 0.4141], ["Si", 1.0, 0.5, 0.3733], ["Si", 0.1667, 0.8333, 0.3733], ["Si", 0.0, 0.0, 0.3733], ["Si", 0.1667, 0.3333, 0.3733], ["Si", 0.3333, 0.6667, 0.3733], ["Si", 0.3333, 0.1667, 0.3733], ["Si", 0.5, 0.5, 0.3733], ["Si", 0.6667, 0.8333, 0.3733], ["Si", 0.5, 1.0, 0.3733], ["Si", 0.6667, 0.3333, 0.3733], ["Si", 0.8333, 0.6667, 0.3733], ["Si", 0.8333, 0.1667, 0.3733], ["C", 0.1667, 0.6667, 0.3598], ["C", 0.3333, 0.0, 0.3598], ["C", 0.1667, 0.1667, 0.3598], ["C", 0.3333, 0.5, 0.3598], ["C", 0.5, 0.8333, 0.3598], ["C", 0.5, 0.3333, 0.3598], ["C", 0.6667, 0.6667, 0.3598], ["C", 0.8333, 0.0, 0.3598], ["C", 0.6667, 0.1667, 0.3598], ["C", 0.8333, 0.5, 0.3598], ["C", 0.0, 0.8333, 0.3598], ["C", 0.0, 0.3333, 0.3598], ["H", 0.1667, 0.6667, 0.3367], ["H", 0.3333, 0.0, 0.3367], ["H", 0.1667, 0.1667, 0.3367], ["H", 0.3333, 0.5, 0.3367], ["H", 0.5, 0.8333, 0.3367], ["H", 0.5, 0.3333, 0.3367], ["H", 0.6667, 0.6667, 0.3367], ["H", 0.8333, 0.0, 0.3367], ["H", 0.6667, 0.1667, 0.3367], ["H", 0.8333, 0.5, 0.3367], ["H", 0.0, 0.8333, 0.3367], ["H", 0.0, 0.3333, 0.3367], ["Si", 0.0008, 0.5028, 0.0034], ["Si", 0.1635, 0.8333, 0.0022], ["Si", 0.0049, 0.0016, 0.998], ["Si", 0.1619, 0.34, 0.9972], ["Si", 0.3382, 0.6709, 0.0016], ["Si", 0.3391, 0.1753, 0.0002], ["Si", 0.5014, 0.5057, 0.9981], ["Si", 0.6654, 0.8348, 0.9982], ["Si", 0.497, 0.0056, 0.9987], ["Si", 0.6702, 0.3391, 0.0008], ["Si", 0.835, 0.6673, 0.0003], ["Si", 0.834, 0.1665, 0.9985], ["C", 0.1694, 0.6699, 0.0149], ["C", 0.3315, 0.0034, 0.0132], ["C", 0.1689, 0.1733, 0.0114], ["C", 0.3326, 0.501, 0.0129], ["C", 0.5019, 0.841, 0.0131], ["C", 0.5025, 0.3394, 0.0135], ["C", 0.6678, 0.6695, 0.0129], ["C", 0.8357, 0.0003, 0.0118], ["C", 0.6656, 0.1671, 0.0124], ["C", 0.8352, 0.5028, 0.0154], ["C", 1.0, 0.8357, 0.0141], ["C", 0.9977, 0.334, 0.014], ["Si", 0.1672, 0.6671, 0.0551], ["Si", 0.3333, 0.0008, 0.0543], ["Si", 0.167, 0.1684, 0.0532], ["Si", 0.333, 0.4994, 0.0537], ["Si", 0.501, 0.8354, 0.0539], ["Si", 0.5003, 0.335, 0.0541], ["Si", 0.6667, 0.6672, 0.0536], ["Si", 0.8338, 0.9996, 0.0532], ["Si", 0.6665, 0.1661, 0.0537], ["Si", 0.8332, 0.5002, 0.0551], ["Si", 0.9995, 0.8339, 0.0544], ["Si", 0.9995, 0.3328, 0.0543], ["C", 0.1667, 0.5, 0.0677], ["C", 0.3333, 0.8333, 0.0677], ["C", 0.1667, 1.0, 0.0677], ["C", 0.3333, 0.3333, 0.0677], ["C", 0.5, 0.6667, 0.0677], ["C", 0.5, 0.1667, 0.0677], ["C", 0.6667, 0.5, 0.0677], ["C", 0.8333, 0.8333, 0.0677], ["C", 0.6667, 1.0, 0.0677], ["C", 0.8333, 0.3333, 0.0677], ["C", 0.0, 0.6667, 0.0677], ["C", 0.0, 0.1667, 0.0677], ["Si", 0.1667, 0.5, 0.1085], ["Si", 0.3333, 0.8333, 0.1085], ["Si", 0.1667, 1.0, 0.1085], ["Si", 0.3333, 0.3333, 0.1085], ["Si", 0.5, 0.6667, 0.1085], ["Si", 0.5, 0.1667, 0.1085], ["Si", 0.6667, 0.5, 0.1085], ["Si", 0.8333, 0.8333, 0.1085], ["Si", 0.6667, 1.0, 0.1085], ["Si", 0.8333, 0.3333, 0.1085], ["Si", 0.0, 0.6667, 0.1085], ["Si", 0.0, 0.1667, 0.1085], ["C", 0.1667, 0.6667, 0.1221], ["C", 0.3333, 0.0, 0.1221], ["C", 0.1667, 0.1667, 0.1221], ["C", 0.3333, 0.5, 0.1221], ["C", 0.5, 0.8333, 0.1221], ["C", 0.5, 0.3333, 0.1221], ["C", 0.6667, 0.6667, 0.1221], ["C", 0.8333, 0.0, 0.1221], ["C", 0.6667, 0.1667, 0.1221], ["C", 0.8333, 0.5, 0.1221], ["C", 0.0, 0.8333, 0.1221], ["C", 0.0, 0.3333, 0.1221], ["Si", 0.1667, 0.6667, 0.1627], ["Si", 0.3333, 0.0, 0.1627], ["Si", 0.1667, 0.1667, 0.1627], ["Si", 0.3333, 0.5, 0.1627], ["Si", 0.5, 0.8333, 0.1627], ["Si", 0.5, 0.3333, 0.1627], ["Si", 0.6667, 0.6667, 0.1627], ["Si", 0.8333, 0.0, 0.1627], ["Si", 0.6667, 0.1667, 0.1627], ["Si", 0.8333, 0.5, 0.1627], ["Si", 0.0, 0.8333, 0.1627], ["Si", 0.0, 0.3333, 0.1627], ["C", 1.0, 0.5, 0.1761], ["C", 0.1667, 0.8333, 0.1761], ["C", 0.0, 0.0, 0.1761], ["C", 0.1667, 0.3333, 0.1761], ["C", 0.3333, 0.6667, 0.1761], ["C", 0.3333, 0.1667, 0.1761], ["C", 0.5, 0.5, 0.1761], ["C", 0.6667, 0.8333, 0.1761], ["C", 0.5, 1.0, 0.1761], ["C", 0.6667, 0.3333, 0.1761], ["C", 0.8333, 0.6667, 0.1761], ["C", 0.8333, 0.1667, 0.1761], ["Si", 1.0, 0.5, 0.2169], ["Si", 0.1667, 0.8333, 0.2169], ["Si", 0.0, 0.0, 0.2169], ["Si", 0.1667, 0.3333, 0.2169], ["Si", 0.3333, 0.6667, 0.2169], ["Si", 0.3333, 0.1667, 0.2169], ["Si", 0.5, 0.5, 0.2169], ["Si", 0.6667, 0.8333, 0.2169], ["Si", 0.5, 1.0, 0.2169], ["Si", 0.6667, 0.3333, 0.2169], ["Si", 0.8333, 0.6667, 0.2169], ["Si", 0.8333, 0.1667, 0.2169], ["C", 0.1667, 0.6667, 0.2305], ["C", 0.3333, 0.0, 0.2305], ["C", 0.1667, 0.1667, 0.2305], ["C", 0.3333, 0.5, 0.2305], ["C", 0.5, 0.8333, 0.2305], ["C", 0.5, 0.3333, 0.2305], ["C", 0.6667, 0.6667, 0.2305], ["C", 0.8333, 0.0, 0.2305], ["C", 0.6667, 0.1667, 0.2305], ["C", 0.8333, 0.5, 0.2305], ["C", 0.0, 0.8333, 0.2305], ["C", 0.0, 0.3333, 0.2305], ["H", 0.1667, 0.6667, 0.2536], ["H", 0.3333, 0.0, 0.2536], ["H", 0.1667, 0.1667, 0.2536], ["H", 0.3333, 0.5, 0.2536], ["H", 0.5, 0.8333, 0.2536], ["H", 0.5, 0.3333, 0.2536], ["H", 0.6667, 0.6667, 0.2536], ["H", 0.8333, 0.0, 0.2536], ["H", 0.6667, 0.1667, 0.2536], ["H", 0.8333, 0.5, 0.2536], ["H", 0.0, 0.8333, 0.2536], ["H", 0.0, 0.3333, 0.2536], ["O", 0.3912, 0.1361, 0.73], ["P", 0.496, 0.8154, 0.6363], ["O", 0.5333, 0.1998, 0.9211], ["O", 0.0521, 0.2728, 0.9072], ["O", 0.1971, 0.0837, 0.6923], ["O", 0.4425, 0.0054, 0.8343], ["O", 0.355, 0.7629, 0.8749], ["O", 0.6452, 0.3376, 0.627], ["O", 0.1885, 0.4933, 0.702], ["O", 0.7267, 0.3156, 0.871], ["O", 0.0412, 0.1746, 0.6745], ["O", 0.9658, 0.7941, 0.9156], ["O", 0.7009, 0.3645, 0.8178], ["Al", 0.1791, 0.6681, 0.9533], ["O", 0.322, 0.3112, 0.7535], ["P", 0.2732, 0.4012, 0.7703], ["O", 0.3759, 0.5699, 0.7607], ["O", 0.4941, 0.9547, 0.6265], ["P", 0.0193, 0.4207, 0.701], ["O", 0.9719, 0.3817, 0.6697], ["O", 0.4991, 0.5183, 0.9634], ["P", 0.4174, 0.1044, 0.9427], ["O", 0.1738, 0.1064, 0.8177], ["O", 0.3436, 0.1843, 0.6257], ["P", 0.0936, 0.6853, 0.6455], ["P", 0.0953, 0.8011, 0.7625], ["Al", 0.4918, 0.3332, 0.6445], ["O", 0.913, 0.8987, 0.8199], ["O", 0.4893, 0.4792, 0.624], ["O", 0.8667, 0.3662, 0.9267], ["O", 0.3927, 0.7493, 0.7235], ["Al", 0.8393, 0.4956, 0.9498], ["Al", 0.3691, 0.8126, 0.8393], ["O", 0.64, 0.2634, 0.7575], ["Al", 0.9726, 0.1926, 0.7502], ["O", 0.0316, 0.6564, 0.7802], ["O", 0.2843, 0.4014, 0.8029], ["P", 0.4868, 0.6889, 0.7398], ["O", 0.0088, 0.7755, 0.7351], ["Al", 0.9266, 0.8367, 0.6478], ["O", 0.3698, 0.1853, 0.9644], ["P", 0.2929, 0.6407, 0.897], ["O", 0.8436, 0.1667, 0.964], ["Al", 0.9304, 0.6665, 0.704], ["O", 0.7734, 0.5286, 0.9145], ["O", 0.996, 0.7184, 0.6661], ["O", 0.474, 0.02, 0.9621], ["Al", 0.8155, 0.3178, 0.8403], ["O", 0.6923, 0.7112, 0.9175], ["P", 0.0395, 0.064, 0.6945], ["O", 0.9919, 0.0887, 0.7809], ["P", 0.0528, 0.6246, 0.8142], ["O", 0.6383, 0.8279, 0.6246], ["O", 0.851, 0.6546, 0.9659], ["P", 0.5963, 0.5317, 0.7023], ["O", 0.1552, 0.814, 0.9657], ["O", 0.727, 0.1306, 0.8271], ["O", 0.9931, 0.7032, 0.8314], ["O", 0.8027, 0.1549, 0.7647], ["Al", 0.9759, 0.2921, 0.9409], ["O", 0.0855, 0.9154, 0.781], ["O", 0.2171, 0.6999, 0.8183], ["O", 0.998, 0.9871, 0.6256], ["P", 0.3499, 0.0986, 0.6978], ["Al", 0.9996, 0.263, 0.6476], ["O", 0.5776, 0.0291, 0.7342], ["Al", 0.3213, 0.6608, 0.6882], ["O", 0.1853, 0.6579, 0.9162], ["O", 0.3327, 0.6772, 0.9665], ["O", 0.847, 0.1695, 0.6261], ["O", 0.0147, 0.5507, 0.6261], ["O", 0.9751, 0.4649, 0.8181], ["Al", 0.8407, 0.7249, 0.8366], ["O", 0.0114, 0.5236, 0.967], ["O", 0.5366, 0.4016, 0.7856], ["P", 0.8095, 0.6869, 0.9057], ["O", 0.1969, 0.5036, 0.8779], ["Al", 0.5466, 0.6698, 0.9417], ["O", 0.1519, 0.3478, 0.6256], ["O", 0.8105, 0.7009, 0.873], ["O", 0.6401, 0.8218, 0.9639], ["O", 0.5884, 0.4408, 0.7274], ["P", 0.577, 0.0164, 0.8189], ["Al", 0.494, 0.3048, 0.753], ["O", 0.8271, 0.6919, 0.625], ["O", 0.4549, 0.1981, 0.6762], ["O", 0.362, 0.684, 0.6222], ["Al", 0.2842, 0.2868, 0.8308], ["O", 0.2038, 0.6836, 0.6649], ["Al", 0.7104, 0.325, 0.9061], ["O", 0.523, 0.4591, 0.6752], ["O", 0.6863, 0.3568, 0.9666], ["O", 0.6838, 0.5912, 0.8208], ["O", 0.029, 0.9933, 0.9635], ["O", 0.0066, 0.0784, 0.7254], ["P", 0.6539, 0.1305, 0.7597], ["O", 0.9465, 0.2895, 0.7199], ["O", 0.1355, 0.3479, 0.9628], ["O", 0.6211, 0.7964, 0.7529], ["P", 0.0355, 0.0091, 0.8011], ["O", 0.2536, 0.8536, 0.7567], ["O", 0.3256, 0.9419, 0.6969], ["P", 0.6002, 0.425, 0.8159], ["O", 0.1918, 0.2832, 0.8624], ["O", 0.5038, 0.6116, 0.7114], ["Al", 0.3918, 0.9224, 0.7306], ["O", 0.5399, 0.8567, 0.8226], ["O", 0.7569, 0.6427, 0.6978], ["Al", 0.092, 0.9069, 0.9414], ["O", 0.2754, 0.004, 0.9266], ["O", 0.9385, 0.9106, 0.6828], ["O", 0.1225, 0.3635, 0.7614], ["O", 0.4685, 0.3516, 0.8367], ["O", 0.5523, 0.0364, 0.7858], ["O", 0.4104, 0.6329, 0.9135], ["O", 0.9765, 0.5344, 0.7101], ["P", 0.0912, 0.3288, 0.8766], ["O", 0.4819, 0.7831, 0.6682], ["O", 0.1593, 0.8198, 0.6253], ["O", 0.9658, 0.299, 0.8578]]}, "structure_after_r2scan": {"lattice_angstrom": [[9.228, 5.328, 0.0], [-9.228, 5.328, 0.0], [0.0, 0.0, 46.425]], "sites_fractional": [["Si", 0.9982, 0.503, 0.5897], ["Si", 0.1651, 0.8307, 0.5888], ["Si", 0.0006, 0.9973, 0.5908], ["Si", 0.1649, 0.3338, 0.5912], ["Si", 0.3355, 0.6632, 0.5865], ["Si", 0.3336, 0.1693, 0.5916], ["Si", 0.4955, 0.492, 0.5905], ["Si", 0.665, 0.8303, 0.588], ["Si", 0.4993, 0.9946, 0.5903], ["Si", 0.6604, 0.3305, 0.5925], ["Si", 0.8282, 0.6665, 0.5905], ["Si", 0.8347, 0.1646, 0.5919], ["C", 0.1673, 0.6656, 0.5764], ["C", 0.3329, 0.9981, 0.5784], ["C", 0.1648, 0.1659, 0.5776], ["C", 0.3312, 0.4962, 0.5761], ["C", 0.5001, 0.8326, 0.5748], ["C", 0.4988, 0.3299, 0.5756], ["C", 0.6625, 0.6634, 0.5766], ["C", 0.8332, 0.9977, 0.5772], ["C", 0.6657, 0.1638, 0.579], ["C", 0.83, 0.4988, 0.5781], ["C", 0.9995, 0.8307, 0.5765], ["C", 0.9976, 0.335, 0.5775], ["Si", 0.1663, 0.6661, 0.5355], ["Si", 0.3336, 0.0003, 0.5365], ["Si", 0.1666, 0.1669, 0.5367], ["Si", 0.3328, 0.4983, 0.5358], ["Si", 0.5005, 0.8337, 0.5349], ["Si", 0.4998, 0.3327, 0.5361], ["Si", 0.6658, 0.6656, 0.536], ["Si", 0.8336, 0.9998, 0.5363], ["Si", 0.6663, 0.1662, 0.537], ["Si", 0.8319, 0.4992, 0.5366], ["Si", 0.9999, 0.8331, 0.536], ["Si", 0.9992, 0.3337, 0.5365], ["C", 0.1667, 0.5, 0.5226], ["C", 0.3333, 0.8333, 0.5226], ["C", 0.1667, 1.0, 0.5226], ["C", 0.3333, 0.3333, 0.5226], ["C", 0.5, 0.6667, 0.5226], ["C", 0.5, 0.1667, 0.5226], ["C", 0.6667, 0.5, 0.5226], ["C", 0.8333, 0.8333, 0.5226], ["C", 0.6667, 1.0, 0.5226], ["C", 0.8333, 0.3333, 0.5226], ["C", 0.0, 0.6667, 0.5226], ["C", 0.0, 0.1667, 0.5226], ["Si", 0.1667, 0.5, 0.4818], ["Si", 0.3333, 0.8333, 0.4818], ["Si", 0.1667, 1.0, 0.4818], ["Si", 0.3333, 0.3333, 0.4818], ["Si", 0.5, 0.6667, 0.4818], ["Si", 0.5, 0.1667, 0.4818], ["Si", 0.6667, 0.5, 0.4818], ["Si", 0.8333, 0.8333, 0.4818], ["Si", 0.6667, 1.0, 0.4818], ["Si", 0.8333, 0.3333, 0.4818], ["Si", 0.0, 0.6667, 0.4818], ["Si", 0.0, 0.1667, 0.4818], ["C", 0.1667, 0.6667, 0.4682], ["C", 0.3333, 0.0, 0.4682], ["C", 0.1667, 0.1667, 0.4682], ["C", 0.3333, 0.5, 0.4682], ["C", 0.5, 0.8333, 0.4682], ["C", 0.5, 0.3333, 0.4682], ["C", 0.6667, 0.6667, 0.4682], ["C", 0.8333, 0.0, 0.4682], ["C", 0.6667, 0.1667, 0.4682], ["C", 0.8333, 0.5, 0.4682], ["C", 0.0, 0.8333, 0.4682], ["C", 0.0, 0.3333, 0.4682], ["Si", 0.1667, 0.6667, 0.4276], ["Si", 0.3333, 0.0, 0.4276], ["Si", 0.1667, 0.1667, 0.4276], ["Si", 0.3333, 0.5, 0.4276], ["Si", 0.5, 0.8333, 0.4276], ["Si", 0.5, 0.3333, 0.4276], ["Si", 0.6667, 0.6667, 0.4276], ["Si", 0.8333, 0.0, 0.4276], ["Si", 0.6667, 0.1667, 0.4276], ["Si", 0.8333, 0.5, 0.4276], ["Si", 0.0, 0.8333, 0.4276], ["Si", 0.0, 0.3333, 0.4276], ["C", 1.0, 0.5, 0.4141], ["C", 0.1667, 0.8333, 0.4141], ["C", 0.0, 0.0, 0.4141], ["C", 0.1667, 0.3333, 0.4141], ["C", 0.3333, 0.6667, 0.4141], ["C", 0.3333, 0.1667, 0.4141], ["C", 0.5, 0.5, 0.4141], ["C", 0.6667, 0.8333, 0.4141], ["C", 0.5, 1.0, 0.4141], ["C", 0.6667, 0.3333, 0.4141], ["C", 0.8333, 0.6667, 0.4141], ["C", 0.8333, 0.1667, 0.4141], ["Si", 1.0, 0.5, 0.3733], ["Si", 0.1667, 0.8333, 0.3733], ["Si", 0.0, 0.0, 0.3733], ["Si", 0.1667, 0.3333, 0.3733], ["Si", 0.3333, 0.6667, 0.3733], ["Si", 0.3333, 0.1667, 0.3733], ["Si", 0.5, 0.5, 0.3733], ["Si", 0.6667, 0.8333, 0.3733], ["Si", 0.5, 1.0, 0.3733], ["Si", 0.6667, 0.3333, 0.3733], ["Si", 0.8333, 0.6667, 0.3733], ["Si", 0.8333, 0.1667, 0.3733], ["C", 0.1667, 0.6667, 0.3598], ["C", 0.3333, 0.0, 0.3598], ["C", 0.1667, 0.1667, 0.3598], ["C", 0.3333, 0.5, 0.3598], ["C", 0.5, 0.8333, 0.3598], ["C", 0.5, 0.3333, 0.3598], ["C", 0.6667, 0.6667, 0.3598], ["C", 0.8333, 0.0, 0.3598], ["C", 0.6667, 0.1667, 0.3598], ["C", 0.8333, 0.5, 0.3598], ["C", 0.0, 0.8333, 0.3598], ["C", 0.0, 0.3333, 0.3598], ["H", 0.1667, 0.6667, 0.3367], ["H", 0.3333, 0.0, 0.3367], ["H", 0.1667, 0.1667, 0.3367], ["H", 0.3333, 0.5, 0.3367], ["H", 0.5, 0.8333, 0.3367], ["H", 0.5, 0.3333, 0.3367], ["H", 0.6667, 0.6667, 0.3367], ["H", 0.8333, 0.0, 0.3367], ["H", 0.6667, 0.1667, 0.3367], ["H", 0.8333, 0.5, 0.3367], ["H", 0.0, 0.8333, 0.3367], ["H", 0.0, 0.3333, 0.3367], ["Si", 0.0011, 0.5012, 0.0037], ["Si", 0.164, 0.8315, 0.0023], ["Si", 0.0055, 0.9998, 0.9981], ["Si", 0.1626, 0.3379, 0.9975], ["Si", 0.3387, 0.6692, 0.0017], ["Si", 0.3398, 0.1735, 0.0003], ["Si", 0.5018, 0.5033, 0.9987], ["Si", 0.6658, 0.8328, 0.9984], ["Si", 0.4977, 0.0038, 0.999], ["Si", 0.6704, 0.3368, 0.0011], ["Si", 0.8347, 0.6651, 0.0003], ["Si", 0.8341, 0.1642, 0.9989], ["C", 0.1699, 0.6684, 0.0149], ["C", 0.3318, 0.0017, 0.0131], ["C", 0.1696, 0.1716, 0.0113], ["C", 0.3332, 0.4995, 0.013], ["C", 0.5024, 0.8395, 0.0131], ["C", 0.5029, 0.3374, 0.0136], ["C", 0.6683, 0.668, 0.0131], ["C", 0.8361, 0.9984, 0.0119], ["C", 0.6661, 0.1655, 0.0126], ["C", 0.8353, 0.5011, 0.0155], ["C", 0.0001, 0.8337, 0.0139], ["C", 0.998, 0.3326, 0.014], ["Si", 0.1672, 0.6669, 0.0551], ["Si", 0.3332, 0.0004, 0.0543], ["Si", 0.1672, 0.1681, 0.0532], ["Si", 0.333, 0.4991, 0.0537], ["Si", 0.501, 0.8352, 0.0539], ["Si", 0.5004, 0.3346, 0.0541], ["Si", 0.667, 0.6669, 0.0537], ["Si", 0.8338, 0.999, 0.0532], ["Si", 0.6665, 0.1658, 0.0537], ["Si", 0.8332, 0.4999, 0.0551], ["Si", 0.9993, 0.8334, 0.0543], ["Si", 0.9995, 0.3326, 0.0543], ["C", 0.1667, 0.5, 0.0677], ["C", 0.3333, 0.8333, 0.0677], ["C", 0.1667, 1.0, 0.0677], ["C", 0.3333, 0.3333, 0.0677], ["C", 0.5, 0.6667, 0.0677], ["C", 0.5, 0.1667, 0.0677], ["C", 0.6667, 0.5, 0.0677], ["C", 0.8333, 0.8333, 0.0677], ["C", 0.6667, 1.0, 0.0677], ["C", 0.8333, 0.3333, 0.0677], ["C", 0.0, 0.6667, 0.0677], ["C", 0.0, 0.1667, 0.0677], ["Si", 0.1667, 0.5, 0.1085], ["Si", 0.3333, 0.8333, 0.1085], ["Si", 0.1667, 1.0, 0.1085], ["Si", 0.3333, 0.3333, 0.1085], ["Si", 0.5, 0.6667, 0.1085], ["Si", 0.5, 0.1667, 0.1085], ["Si", 0.6667, 0.5, 0.1085], ["Si", 0.8333, 0.8333, 0.1085], ["Si", 0.6667, 1.0, 0.1085], ["Si", 0.8333, 0.3333, 0.1085], ["Si", 0.0, 0.6667, 0.1085], ["Si", 0.0, 0.1667, 0.1085], ["C", 0.1667, 0.6667, 0.1221], ["C", 0.3333, 0.0, 0.1221], ["C", 0.1667, 0.1667, 0.1221], ["C", 0.3333, 0.5, 0.1221], ["C", 0.5, 0.8333, 0.1221], ["C", 0.5, 0.3333, 0.1221], ["C", 0.6667, 0.6667, 0.1221], ["C", 0.8333, 0.0, 0.1221], ["C", 0.6667, 0.1667, 0.1221], ["C", 0.8333, 0.5, 0.1221], ["C", 0.0, 0.8333, 0.1221], ["C", 0.0, 0.3333, 0.1221], ["Si", 0.1667, 0.6667, 0.1627], ["Si", 0.3333, 0.0, 0.1627], ["Si", 0.1667, 0.1667, 0.1627], ["Si", 0.3333, 0.5, 0.1627], ["Si", 0.5, 0.8333, 0.1627], ["Si", 0.5, 0.3333, 0.1627], ["Si", 0.6667, 0.6667, 0.1627], ["Si", 0.8333, 0.0, 0.1627], ["Si", 0.6667, 0.1667, 0.1627], ["Si", 0.8333, 0.5, 0.1627], ["Si", 0.0, 0.8333, 0.1627], ["Si", 0.0, 0.3333, 0.1627], ["C", 1.0, 0.5, 0.1761], ["C", 0.1667, 0.8333, 0.1761], ["C", 0.0, 0.0, 0.1761], ["C", 0.1667, 0.3333, 0.1761], ["C", 0.3333, 0.6667, 0.1761], ["C", 0.3333, 0.1667, 0.1761], ["C", 0.5, 0.5, 0.1761], ["C", 0.6667, 0.8333, 0.1761], ["C", 0.5, 1.0, 0.1761], ["C", 0.6667, 0.3333, 0.1761], ["C", 0.8333, 0.6667, 0.1761], ["C", 0.8333, 0.1667, 0.1761], ["Si", 1.0, 0.5, 0.2169], ["Si", 0.1667, 0.8333, 0.2169], ["Si", 0.0, 0.0, 0.2169], ["Si", 0.1667, 0.3333, 0.2169], ["Si", 0.3333, 0.6667, 0.2169], ["Si", 0.3333, 0.1667, 0.2169], ["Si", 0.5, 0.5, 0.2169], ["Si", 0.6667, 0.8333, 0.2169], ["Si", 0.5, 1.0, 0.2169], ["Si", 0.6667, 0.3333, 0.2169], ["Si", 0.8333, 0.6667, 0.2169], ["Si", 0.8333, 0.1667, 0.2169], ["C", 0.1667, 0.6667, 0.2305], ["C", 0.3333, 0.0, 0.2305], ["C", 0.1667, 0.1667, 0.2305], ["C", 0.3333, 0.5, 0.2305], ["C", 0.5, 0.8333, 0.2305], ["C", 0.5, 0.3333, 0.2305], ["C", 0.6667, 0.6667, 0.2305], ["C", 0.8333, 0.0, 0.2305], ["C", 0.6667, 0.1667, 0.2305], ["C", 0.8333, 0.5, 0.2305], ["C", 0.0, 0.8333, 0.2305], ["C", 0.0, 0.3333, 0.2305], ["H", 0.1667, 0.6667, 0.2536], ["H", 0.3333, 0.0, 0.2536], ["H", 0.1667, 0.1667, 0.2536], ["H", 0.3333, 0.5, 0.2536], ["H", 0.5, 0.8333, 0.2536], ["H", 0.5, 0.3333, 0.2536], ["H", 0.6667, 0.6667, 0.2536], ["H", 0.8333, 0.0, 0.2536], ["H", 0.6667, 0.1667, 0.2536], ["H", 0.8333, 0.5, 0.2536], ["H", 0.0, 0.8333, 0.2536], ["H", 0.0, 0.3333, 0.2536], ["O", 0.3884, 0.1065, 0.7309], ["P", 0.4957, 0.8115, 0.6363], ["O", 0.5365, 0.1963, 0.921], ["O", 0.0487, 0.2549, 0.9079], ["O", 0.181, 0.0339, 0.695], ["O", 0.447, 0.9809, 0.8351], ["O", 0.3591, 0.744, 0.8751], ["O", 0.6445, 0.3297, 0.6269], ["O", 0.1942, 0.4801, 0.7015], ["O", 0.741, 0.3126, 0.8712], ["O", 0.0622, 0.1671, 0.6748], ["O", 0.9691, 0.7893, 0.916], ["O", 0.6886, 0.3132, 0.8172], ["Al", 0.1796, 0.6643, 0.9536], ["O", 0.32, 0.2806, 0.7558], ["P", 0.2762, 0.3774, 0.7714], ["O", 0.3762, 0.5419, 0.7598], ["O", 0.4943, 0.9513, 0.627], ["P", 0.0247, 0.4043, 0.7011], ["O", 0.9729, 0.3599, 0.6703], ["O", 0.5015, 0.5132, 0.9639], ["P", 0.4201, 0.1022, 0.9428], ["O", 0.1687, 0.0866, 0.8194], ["O", 0.3442, 0.1789, 0.6259], ["P", 0.0918, 0.6768, 0.6458], ["P", 0.1086, 0.785, 0.7634], ["Al", 0.493, 0.3283, 0.6438], ["O", 0.9155, 0.867, 0.8184], ["O", 0.4846, 0.4728, 0.6244], ["O", 0.8704, 0.3612, 0.927], ["O", 0.397, 0.7289, 0.7234], ["Al", 0.8402, 0.4909, 0.9504], ["Al", 0.3724, 0.788, 0.8394], ["O", 0.6409, 0.24, 0.7573], ["Al", 0.9761, 0.1734, 0.7507], ["O", 0.0384, 0.6409, 0.7813], ["O", 0.2922, 0.3838, 0.804], ["P", 0.488, 0.6649, 0.7396], ["O", 0.0231, 0.7615, 0.7359], ["Al", 0.9265, 0.8296, 0.6472], ["O", 0.3731, 0.1837, 0.9643], ["P", 0.2941, 0.6262, 0.898], ["O", 0.8438, 0.1614, 0.9644], ["Al", 0.9389, 0.6519, 0.7051], ["O", 0.7775, 0.5236, 0.9144], ["O", 0.995, 0.7091, 0.667], ["O", 0.4757, 0.0177, 0.9621], ["Al", 0.8184, 0.2921, 0.8409], ["O", 0.6949, 0.7049, 0.9175], ["P", 0.0374, 0.0453, 0.6945], ["O", 0.9929, 0.0612, 0.7804], ["P", 0.0572, 0.6021, 0.8149], ["O", 0.6378, 0.8236, 0.6248], ["O", 0.8489, 0.6492, 0.9659], ["P", 0.6053, 0.5144, 0.7032], ["O", 0.1561, 0.8107, 0.9657], ["O", 0.7313, 0.1001, 0.83], ["O", 0.0052, 0.6837, 0.8335], ["O", 0.8098, 0.14, 0.7659], ["Al", 0.9765, 0.2845, 0.9414], ["O", 0.1067, 0.9038, 0.7819], ["O", 0.2206, 0.669, 0.8189], ["O", 0.9975, 0.9821, 0.6257], ["P", 0.345, 0.075, 0.6985], ["Al", 0.0056, 0.2465, 0.6476], ["O", 0.5853, 0.0054, 0.7356], ["Al", 0.3215, 0.6505, 0.6877], ["O", 0.1891, 0.6505, 0.9164], ["O", 0.3332, 0.675, 0.9667], ["O", 0.8511, 0.1615, 0.6264], ["O", 0.0121, 0.5423, 0.6266], ["O", 0.97, 0.4421, 0.8176], ["Al", 0.8484, 0.6996, 0.8372], ["O", 0.0118, 0.5218, 0.9672], ["O", 0.5439, 0.3804, 0.7856], ["P", 0.8134, 0.682, 0.906], ["O", 0.195, 0.4866, 0.8797], ["Al", 0.551, 0.664, 0.9424], ["O", 0.155, 0.3411, 0.6257], ["O", 0.8158, 0.6969, 0.8733], ["O", 0.6416, 0.8172, 0.9641], ["O", 0.5735, 0.4047, 0.726], ["P", 0.5821, 0.9917, 0.8201], ["Al", 0.4933, 0.2786, 0.7535], ["O", 0.8279, 0.6843, 0.6252], ["O", 0.4386, 0.1877, 0.6777], ["O", 0.3613, 0.6806, 0.6225], ["Al", 0.2857, 0.2661, 0.8322], ["O", 0.1992, 0.6701, 0.6654], ["Al", 0.7157, 0.32, 0.9062], ["O", 0.5588, 0.4605, 0.6737], ["O", 0.6876, 0.352, 0.9667], ["O", 0.6975, 0.5531, 0.8227], ["O", 0.031, 0.991, 0.9636], ["O", 0.0028, 0.0597, 0.7252], ["P", 0.6594, 0.1104, 0.7606], ["O", 0.9554, 0.2767, 0.721], ["O", 0.1362, 0.3454, 0.963], ["O", 0.6193, 0.7698, 0.754], ["P", 0.0388, 0.9854, 0.8011], ["O", 0.2653, 0.8311, 0.7576], ["O", 0.3376, 0.9253, 0.6964], ["P", 0.6023, 0.3899, 0.8161], ["O", 0.2015, 0.2709, 0.8644], ["O", 0.5092, 0.5905, 0.7113], ["Al", 0.4003, 0.906, 0.7307], ["O", 0.5424, 0.831, 0.8226], ["O", 0.7657, 0.6286, 0.7047], ["Al", 0.0952, 0.9053, 0.9418], ["O", 0.278, 0.0021, 0.9266], ["O", 0.9246, 0.8984, 0.6818], ["O", 0.1246, 0.3394, 0.7634], ["O", 0.469, 0.3213, 0.8366], ["O", 0.5614, 0.0194, 0.7872], ["O", 0.4103, 0.6174, 0.9146], ["O", 0.9817, 0.518, 0.7102], ["P", 0.0952, 0.3123, 0.8776], ["O", 0.4813, 0.7774, 0.6683], ["O", 0.1573, 0.8126, 0.6261], ["O", 0.974, 0.2799, 0.8573]]}, "definitions": "The barrier for holes is the channel's valence edge less the insulator's, and that for electrons is the insulator's conduction edge less the channel's. By our own rule, the glass's valence edge passes over one filled level for every 20 anions, which in oxides usually puts it 0.2 to 0.7 eV under the highest, and with nitrogen can put it further. Its conduction edge passes over up to as many empty levels that are spread over fewer than ten atoms.", "run_times": ["r²SCAN and HSE06 on the channel's crystal (8 atoms): 8 s on 16 vCPUs (Intel Xeon).", "melt, quench and vibrations of the glass with PET-MAD, 6 runs (114 atoms): 1,860 to 2,666 s each on 4 vCPUs (AMD EPYC, Intel Xeon).", "r²SCAN relaxation of the glass in the DFT code, 6 runs (114 atoms): 264 to 468 s each on 16 vCPUs (AMD EPYC, Intel Xeon).", "levels of the glass in the DFT code, once with HSE06 and twice with dielectric-dependent PBE0, 6 runs (114 atoms): 201 to 422 s each on 16 vCPUs (AMD EPYC).", "melt and quench of the insulator on the channel with PET-MAD, 10 runs (288 atoms): 722 to 8,036 s each on 16 vCPUs (AMD EPYC, Intel Xeon).", "r²SCAN relaxation of the stack in the DFT code, 10 runs (384 atoms): 205 to 614 s each on 16 vCPUs (AMD EPYC, Intel Xeon)."]}